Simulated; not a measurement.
{"film": "amorphous In–Ga–Zn oxide (In:Ga:Zn = 1:2:1)", "defect": "an oxygen vacancy", "method": "Plane-wave PAW DFT in VASP 6.6.1, with the potentials In_d, Ga_d_GW, Zn, O and H, at 450 eV, in a periodic amorphous cell of about 72 metal atoms, made self-consistent at the one k-point (¼, ¼, ¼). Each run begins with a rough one in PBEsol, which in a charged cell gives a BRMIX warning, as it starts from neutral atoms. Every run is a single point at a structure that r²SCAN relaxed in our DFT code, in a cell that a learned potential had quenched. A defect's structure is a minimum from a search about one site. It needn't be the lowest there, nor its charge the stable one. The cell has one defect for about 100 O, and a uniform background cancels any charge. Its O are matched to the perfect film's by the least movement, which also names any vacant site, and a distance from the defect is from the nearest of that site and its H. r²SCAN and LAK are meta-GGAs, and HSE06 is a screened hybrid. A quadrupole coupling, as NMR sees it, is C_Q = eQV_zz/h, where V_zz is the largest principal value in size of the electric field gradient at the nucleus, with the atoms at rest and no spin. η is that tensor's asymmetry, from 0 to 1, and near 1 the sign of C_Q means little. Q is 2.85783 for ²H, −25.58 for ¹⁷O, 772 for ¹¹⁵In, 107 for ⁷¹Ga and 122 for ⁶⁷Zn, in mb (Pyykkö, Mol. Phys. 116, 1328, 2018), the last good to 8%. The cores are frozen, so their polarisation is left out. The atoms described are any H, any hydroxyl's O, the nearest metal to any H on metal and, where electrons are trapped, the nearby metal or pair of metals whose spheres gain most s electrons in r²SCAN. Beside an H, those must also match the metals that hold the electrons in our DFT code. If that leaves no O or no metal, the most changed one is added, which is that within 4 Å whose 1s level the defect moves most, up or down. In, Ga and Zn count as bonded to O within 2.65, 2.35 and 2.5 Å, and to H within 2.45, 2.2 and 2.25, and H to O within 1.3.", "film's_making": "The film is modelled by 8 cubic, periodic and stoichiometric cells of 171 atoms, with no surface and no hydrogen of their own. A learned potential cooled each from a melt, at 10 K/ps from 1,900 to 700 K, at no pressure. r²SCAN relaxed the cells to zero pressure, though a cube keeps a shear stress of about 1 GPa, and aged them: it put a vacancy (neutral, and +2) or a proton at each O, or a hydride beside each metal atom, relaxed, undid that and relaxed again, and kept any form that was over 0.04 eV lower with no O–O or metal–metal bond. A wider search can still find lower ones. A sputtered or ALD film isn't made so, and its structure may differ.", "known_errors": "Against PySCF's r²SCAN with all electrons in 11 small molecules, the gradients at In, Ga and Zn were on average 10 to 12% too small with the usual potentials, and 2 to 4% with semicore ones, which free the next s and p shells. With either they were about 4% too small at O, and 3% too large at H. In four cells of amorphous InGaZnO₄, semicore potentials raised In's by 10%, Ga's by 9% and Zn's by 4%. No value here is corrected for that. In five defects' cells with the usual potentials, a cutoff of 600 eV or four k-points moved an element's in r²SCAN by under 1% on average. No larger cell was tried, and no second code has repeated a film.", "lab_check": "Against seven measured couplings of Zn, Ga and O in crystalline oxides and hydroxides, r²SCAN's median miss was 20%, which misses our bar of 15%, LAK's 20% and HSE06's 18%. r²SCAN's were 20 to 26% too small at three Ga, 43% at the one Zn, and up to 17% too large at three O. With semicore potentials, which we tried afterwards, its median miss was 18%. We found none at In or H, or in a film.", "series": "Quadrupole couplings: oxygen vacancies in amorphous In–Ga–Zn oxide (In:Ga:Zn = 1:2:1)", "cell": {"name": "cell 7, site 159", "atoms_with_no_defect": "In18 Ga36 Zn18 O99", "side_Å": 12.81, "film's_density_g/cm³": 5.66}, "charge": "0", "metals_about_the_vacant_site_in_the_perfect_film": "Ga2Zn", "atoms_within_4_Å_of_the_defect_or_described_below,_by_their_numbers_in_this_cell,_xyz_in_Å": "the vacant site: 0.00 0.00 0.00; Ga 45: -1.29 -0.30 -0.81; Ga 30: 0.55 1.23 -1.30; Zn 56: 0.21 -1.97 1.75; O 132: -0.58 -0.40 2.65; O 106: -0.78 -1.82 -1.94; O 122: -2.73 -0.14 0.47; O 141: 2.04 -1.43 -1.30; O 83: -0.42 2.72 -0.69; O 121: 2.28 1.60 -0.86; Ga 33: -0.12 2.74 1.14; Ga 40: -2.16 0.40 2.13; O 115: -1.21 -2.83 0.57; O 125: 1.57 2.24 1.75; O 117: -2.32 0.30 -2.28; O 161: 0.64 0.83 -3.23; O 156: -1.65 2.20 2.05; Zn 55: 1.17 -1.25 -3.00; In 15: 3.50 -0.05 -0.79; Ga 20: -0.65 -3.44 -1.06; O 77: 1.75 -3.07 1.05", "nuclei": [{"nucleus": "¹⁷O of atom 115", "is": "the most changed O within 4 Å", "neighbours_(and_how_many_O_each_metal_has)": "Ga at 1.82 Å (4 O), Ga at 1.88 Å (4 O), Zn at 2.03 Å (5 O)", "from_the_defect_Å": 3.13, "in_the_perfect_film": "Ga at 1.86 Å (4 O), Ga at 1.93 Å (4 O), Ga at 2.14 Å (5 O), Zn at 2.24 Å (6 O)", "moved_from_there_Å": 0.29, "in_the_perfect_film_in_r²SCAN": {"C_Q_MHz": 3.41, "η": 0.22}, "C_Q_MHz": {"r²SCAN": 5.89, "LAK": 5.6, "HSE06": 6.01}, "η": {"r²SCAN": 0.09, "LAK": 0.08, "HSE06": 0.08}}, {"nucleus": "⁷¹Ga of atom 45", "is": "a metal with a share of the trapped electrons", "neighbours": "O at 1.89, 1.93 and 1.96 Å; nearest metal Ga at 2.44 Å", "from_the_defect_Å": 1.55, "in_the_perfect_film": "O at 1.84, 1.91, 1.92, 1.97 and 2.14 Å; nearest metal Ga at 2.92 Å", "moved_from_there_Å": 0.54, "s_electrons_gained_in_r²SCAN": 0.15, "in_the_perfect_film_in_r²SCAN": {"C_Q_MHz": 14.8, "η": 0.32}, "C_Q_MHz": {"r²SCAN": -20.6, "LAK": -22.1, "HSE06": -21.6}, "η": {"r²SCAN": 0.9, "LAK": 0.84, "HSE06": 0.9}}, {"nucleus": "⁷¹Ga of atom 30", "is": "a metal with a share of the trapped electrons", "neighbours": "O at 1.82, 1.88 and 1.97 Å; nearest metal Ga at 2.44 Å", "from_the_defect_Å": 1.87, "in_the_perfect_film": "O at 1.82, 1.85, 1.87 and 1.93 Å; nearest metal Ga at 2.88 Å", "moved_from_there_Å": 0.1, "s_electrons_gained_in_r²SCAN": 0.08, "in_the_perfect_film_in_r²SCAN": {"C_Q_MHz": -11.0, "η": 0.28}, "C_Q_MHz": {"r²SCAN": -21.8, "LAK": -22.8, "HSE06": -22.6}, "η": {"r²SCAN": 0.92, "LAK": 0.85, "HSE06": 0.9}}], "other_atoms_within_4_Å": {"columns": "the atom (and its neighbours), its distance from the defect in Å, C_Q in MHz in the perfect film in r²SCAN, the same here in r²SCAN, LAK and HSE06, and η here in r²SCAN", "rows": ["Zn 56 (5 O, was 6 O) 2.65 -21.4 -16.1 -16.4 -16.7 0.27", "O 132 (Ga2Zn) 2.74 5.61 5.70 5.34 5.89 0.34", "O 106 (Ga2Zn2) 2.77 1.05 1.78 1.67 1.86 0.64", "O 122 (Ga3) 2.77 5.75 6.16 5.77 6.34 0.21", "O 141 (InGaZn) 2.81 5.81 4.95 4.65 5.13 0.17", "O 83 (InGa2) 2.84 5.75 5.82 5.45 6.03 0.56", "O 121 (InGa2) 2.91 3.84 3.95 3.60 4.21 0.82", "Ga 33 (4 O) 2.97 13.2 -9.3 9.2 9.6 0.97", "Ga 40 (4 O) 3.06 10.0 8.8 8.8 9.1 0.60", "O 125 (Ga2Zn) 3.25 5.57 5.37 5.03 5.49 0.59", "O 117 (Ga2Zn2) 3.27 3.62 -2.90 -2.73 -3.05 0.77", "O 161 (Ga2Zn2) 3.39 -4.20 -3.71 -3.59 -3.78 0.31", "O 156 (Ga2Zn) 3.43 5.39 5.50 5.07 5.70 0.46", "Zn 55 (4 O) 3.45 -36.7 -37.3 -37.8 -39.0 0.20", "In 15 (5 O) 3.59 -84 -67 -67 -71 0.89", "Ga 20 (4 O) 3.66 -20.8 -19.2 -19.1 -20.1 0.88", "O 77 (InGa2Zn) 3.69 1.06 1.33 1.22 1.45 0.46"]}, "run_times": ["r²SCAN ground state, with core levels and field gradients, in VASP, 2 runs (170 to 171 atoms): 662 to 826 s each on 16 vCPUs (AMD EPYC).", "LAK ground state, with core levels and field gradients, in VASP (170 atoms): 872 s on 16 vCPUs (AMD EPYC).", "HSE06 ground state, with core levels and field gradients, in VASP (170 atoms): 2,321 s on 16 vCPUs (AMD EPYC)."]}